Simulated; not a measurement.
{"case": "Se in place of Ge or Si at the interface of Si₀.₇₅Ge₀.₂₅ on Si(110)", "method": "The results below are calculated by density functional theory, and not measured. Each follows the name of its functional. The learned potential PET-MAD relaxed 249 starting structures. From its lowest and displacements of the best, r²SCAN in our DFT code (PAW, 500 eV, Gaussian smearing of 0.1 eV) relaxed 28 to 0.02 eV/Å on a shifted 3×3 k-mesh, and gave the listed sites' values on 7×7. The cell keeps the clean superlattice's size. HSE06, also in our DFT code, ran on the whole cell at r²SCAN's structures. Its value is its difference from r²SCAN on 3×3, added to r²SCAN's. Taking that on 2×2 instead moves the energies and shifts that are given by up to 0.01 eV. Band edges are the bulk crystal's in the same functional, placed in the cell by the potential at its atoms. For the lower density, only each region's lowest site, and any undistorted rival of a distorted one, were relaxed again by r²SCAN in a wider cell, with spin where they had it and values on 3×4. The meshes leave a change of under about 0.03 eV between the densities unresolved. A site has spin only where a moment is given. Nothing has spin–orbit coupling.", "check_against_measurements": "Eight partition energies, of B, P and As between Si or Ge and SiGe and of Be and Zn at junctions on GaAs and InP, were compared with values worked out from measured concentrations, after scaling to the measured alloy where that differed. r²SCAN had the preferred side right in all eight and missed them by 0.05 eV (root mean square), and HSE06 by 0.07 eV, against 0.12 eV for guessing no preference. Arsenic was tested only against Ge, and the values on Si are means over two ordered alloys, of which that with 25% Ge gave P no preference. No measurement tested the segregation energies to the interface itself, the shifts, the offsets, any interstitial, any other dopant or host, or any other sort of junction.", "numerical_checks": "In 13 cases at such junctions, r²SCAN single points in VASP came within 0.02 eV of our DFT code's for one segregation energy each and any shift, and a finer k-mesh moved those by up to 0.02 eV. A longer search found no lower site for that energy. In eight more, with Li, Na, Cu, Br, Tl, Pb, Sc and Cd, r²SCAN in VASP came within 0.03 eV.", "limits": "This is one ordered interface at 0 K, with one dopant atom in each cell. It has no steps, dislocations, vacancies, clusters or second phases, which can dominate a real sample, and nothing tests whether so much of the dopant would dissolve.", "interface": "Calculated figures here are r²SCAN's, unless another method is named. The cell is a coherent (110) superlattice of 27 Å of Si and 27 Å of Si₀.₇₅Ge₀.₂₅, in the diamond structure, at r²SCAN's lattice constant of Si (a = 5.444 Å). The Si₀.₇₅Ge₀.₂₅ is compressed by 0.9% in the plane. The Si₀.₇₅Ge₀.₂₅ is an ordered stand-in for the random alloy, in which every atom has one Ge and three Si neighbours. The atoms and the period were relaxed in r²SCAN from the ideal lattice's sites. No intermixed or stepped interface was tried, and there are no dislocations.", "definitions": "The segregation energy is that of the cell with Se on the lowest site found at the interface, less that with it on the lowest found in one side's interior, both in place of Ge or Si. It is negative where the dopant prefers the interface, which reaches from about 5.0 Å under the boundary to 3.9 Å over it. The boundary is the height at which Si, below, meets Si₀.₇₅Ge₀.₂₅. The energies in sites count from that lowest site at the interface. Every cell is neutral and has one dopant, so in an interior too the dopants form a sheet. Its carriers can pass to the other side, 1 to 2 nm away, so that reference isn't a bulk crystal's at a set Fermi level. The shift is the rise that the dopant gives to the bands of Si₀.₇₅Ge₀.₂₅ against those of Si, from the electrostatic potential at each side's deep atoms, followed along its slope to the boundary. Only one of the cell's two interfaces is doped. An offset is the edge of Si₀.₇₅Ge₀.₂₅ less that of Si. Se was also tried as an interstitial, with DFT only where the potential put that near the lowest. Sites that replace different atoms are compared at the chemical potentials that the crystals Si and Si₃Ge set.", "warnings": ["The alloy is one ordered arrangement. In r²SCAN two such alloys on Si departed from a steady trend with Ge by about 0.1 eV in the conduction offset and 0.06 eV in donors' energies, so smaller values needn't have a random alloy's sign."], "dopant_density_in_1e14_per_cm2": 1.19, "segregation_energy_eV": {"from the interior of Si": {"r2SCAN": -0.06, "HSE06": -0.06}, "from the interior of Si₀.₇₅Ge₀.₂₅": {"r2SCAN": 0.02, "HSE06": 0.02}}, "band_offset_shift_eV": {"r2SCAN": null, "HSE06": null}, "lowest_site_at_the_interface": {"relaxed_in": "r2SCAN", "place": "the first atomic layer of Si₀.₇₅Ge₀.₂₅", "sort": "in place of Ge", "height_over_the_boundary_A": 0.9, "neighbours": "3 Si at 2.51 to 2.52 Å and 1 Ge at 2.67 Å", "replaces_atom": 119}, "partition_energy_eV": {"inside Si₀.₇₅Ge₀.₂₅ less inside Si": {"r2SCAN": -0.08, "HSE06": -0.08}}, "band_offsets_eV": {"r2SCAN": {"clean": {"valence": 0.18, "conduction": -0.09}}, "HSE06": {"clean": {"valence": 0.2, "conduction": -0.09}}}, "at_a_lower_density_in_r2SCAN": {"dopant_density_in_1e14_per_cm2": 0.6, "segregation_energy_eV": {"from the interior of Si": -0.07, "from the interior of Si₀.₇₅Ge₀.₂₅": 0.02}, "band_offset_shift_eV": null, "neighbours_at_the_interface": "3 Si at 2.52 to 2.53 Å and 1 Ge at 2.68 Å"}, "sites": [{"relaxed_in": "r2SCAN", "place": "the interior of Si", "sort": "in place of Si", "height_over_the_boundary_A": -14.4, "neighbours": "4 Si at 2.54 to 2.55 Å", "replaces_atom": 49, "counts_as_the_interface": false, "energy_eV": {"r2SCAN": 0.06, "HSE06": 0.06}}, {"relaxed_in": "r2SCAN", "place": "the fifth atomic layer of Si", "sort": "in place of Si", "height_over_the_boundary_A": -8.7, "neighbours": "4 Si at 2.54 to 2.55 Å", "replaces_atom": 73, "counts_as_the_interface": false, "energy_eV": {"r2SCAN": 0.06}}, {"relaxed_in": "r2SCAN", "place": "the third atomic layer of Si", "sort": "in place of Si", "height_over_the_boundary_A": -4.8, "neighbours": "4 Si at 2.54 to 2.55 Å", "replaces_atom": 93, "counts_as_the_interface": true, "energy_eV": {"r2SCAN": 0.06}, "band_offset_shift_eV": {"r2SCAN": null}}, {"relaxed_in": "r2SCAN", "place": "the second atomic layer of Si", "sort": "in place of Si", "height_over_the_boundary_A": -2.9, "neighbours": "4 Si at 2.54 to 2.55 Å", "replaces_atom": 103, "counts_as_the_interface": true, "energy_eV": {"r2SCAN": 0.05}, "band_offset_shift_eV": {"r2SCAN": null}}, {"relaxed_in": "r2SCAN", "place": "the first atomic layer of Si", "sort": "in place of Si", "height_over_the_boundary_A": -1.0, "neighbours": "4 Si at 2.53 to 2.56 Å", "replaces_atom": 111, "counts_as_the_interface": true, "energy_eV": {"r2SCAN": 0.06}, "band_offset_shift_eV": {"r2SCAN": null}}, {"relaxed_in": "r2SCAN", "place": "the first atomic layer of Si₀.₇₅Ge₀.₂₅", "sort": "in place of Ge", "height_over_the_boundary_A": 0.9, "neighbours": "3 Si at 2.51 to 2.52 Å and 1 Ge at 2.67 Å", "replaces_atom": 119, "counts_as_the_interface": true, "energy_eV": {"r2SCAN": 0.0, "HSE06": 0.0}, "band_offset_shift_eV": {"r2SCAN": null, "HSE06": null}}, {"relaxed_in": "r2SCAN", "place": "the second atomic layer of Si₀.₇₅Ge₀.₂₅", "sort": "in place of Ge", "height_over_the_boundary_A": 2.9, "neighbours": "3 Si at 2.51 to 2.53 Å and 1 Ge at 2.67 Å", "replaces_atom": 125, "counts_as_the_interface": true, "energy_eV": {"r2SCAN": 0.0, "HSE06": 0.0}, "band_offset_shift_eV": {"r2SCAN": null, "HSE06": null}}, {"relaxed_in": "r2SCAN", "place": "the interior of Si₀.₇₅Ge₀.₂₅", "sort": "in place of Ge", "height_over_the_boundary_A": 12.6, "neighbours": "3 Si at 2.50 to 2.53 Å and 1 Ge at 2.66 Å", "replaces_atom": 167, "counts_as_the_interface": false, "energy_eV": {"r2SCAN": -0.02, "HSE06": -0.02}}], "change_in_an_electrons_potential_energy": {"about": "In r²SCAN, with the dopant on that lowest site: the median over the other atoms in slices of 4 Å, against the deep atoms of Si.", "height_over_the_boundary_A": [-25, -21, -17, -13, -10, -6, -2, 2, 6, 10, 14, 18, 21, 25], "eV": [0.03, 0.03, 0.02, 0.0, -0.02, -0.06, -0.17, -0.22, -0.1, -0.02, 0.0, 0.02, 0.03, 0.03]}, "why_null": ["For r²SCAN's shift, HSE06's shift, the lower density's shift and a shift in sites: the doped cell has a partly filled band or bent bands, so that the shift depends on where it's read."], "structures": {"about": "Cartesian positions in Å, both relaxed in r²SCAN. The doped one has the lowest site at the interface, and began from PET-MAD's relaxed structure. Atoms count from 1.", "cell": [[9.4299, 0.0, 0.0], [3.1433, 8.8906, 0.0], [0.0, 0.0, 54.2579]], "boundary_z": 26.69, "clean": ["Si -0.015 0.019 0.723", "Si 6.272 4.464 0.723", "Si 7.082 6.674 0.694", "Si 0.796 2.229 0.694", "Si 7.061 -0.008 0.693", "Si 3.918 4.437 0.693", "Si 3.150 2.212 0.707", "Si 9.436 6.657 0.707", "Si 3.925 7.783 2.631", "Si 7.069 3.338 2.630", "Si 6.284 7.782 2.619", "Si 9.428 3.337 2.619", "Si 6.284 1.113 2.619", "Si 3.141 5.558 2.619", "Si 3.930 1.110 2.634", "Si 10.217 5.555 2.634", "Si 3.139 2.227 4.552", "Si 9.427 6.672 4.551", "Si 7.069 6.668 4.545", "Si 0.782 2.223 4.546", "Si 7.073 0.002 4.546", "Si 3.929 4.448 4.546", "Si 0.000 0.000 4.557", "Si 6.286 4.445 4.557", "Si 3.926 1.113 6.475", "Si 10.213 5.559 6.475", "Si 6.285 7.780 6.472", "Si 9.428 3.336 6.473", "Si 3.928 7.780 6.479", "Si 7.071 3.335 6.480", "Si 6.285 1.113 6.472", "Si 3.141 5.558 6.472", "Si -0.002 0.001 8.402", "Si 6.284 4.447 8.402", "Si 7.071 6.669 8.398", "Si 0.784 2.224 8.399", "Si 7.070 0.001 8.398", "Si 3.926 4.446 8.398", "Si 3.141 2.224 8.400", "Si 9.428 6.669 8.401", "Si 3.927 7.781 10.326", "Si 7.070 3.336 10.326", "Si 6.285 7.781 10.324", "Si 9.428 3.336 10.324", "Si 6.285 1.113 10.324", "Si 3.142 5.558 10.324", "Si 3.928 1.112 10.325", "Si 10.214 5.558 10.325", "Si 3.141 2.223 12.250", "Si 9.428 6.669 12.249", "Si 7.070 6.669 12.249", "Si 0.784 2.224 12.249", "Si 7.070 0.001 12.249", "Si 3.927 4.446 12.249", "Si -0.002 0.001 12.250", "Si 6.284 4.446 12.251", "Si 3.927 1.113 14.175", "Si 10.214 5.558 14.175", "Si 6.285 7.781 14.175", "Si 9.428 3.335 14.175", "Si 3.928 7.780 14.174", "Si 7.071 3.335 14.174", "Si 6.285 1.112 14.175", "Si 3.142 5.558 14.175", "Si -0.001 0.001 16.098", "Si 6.285 4.446 16.099", "Si 7.071 6.669 16.100", "Si 0.784 2.223 16.100", "Si 7.071 0.001 16.101", "Si 3.927 4.447 16.100", "Si 3.142 2.224 16.099", "Si 9.428 6.669 16.100", "Si 3.928 7.780 18.023", "Si 7.071 3.335 18.023", "Si 6.285 7.780 18.025", "Si 9.429 3.335 18.026", "Si 6.285 1.112 18.026", "Si 3.142 5.557 18.027", "Si 3.927 1.113 18.024", "Si 10.214 5.557 18.024", "Si 3.142 2.222 19.949", "Si 9.429 6.668 19.949", "Si 7.071 6.670 19.952", "Si 0.785 2.224 19.952", "Si 7.071 0.000 19.952", "Si 3.929 4.445 19.952", "Si -0.001 0.002 19.945", "Si 6.285 4.447 19.945", "Si 3.930 1.110 21.873", "Si 10.217 5.555 21.873", "Si 6.284 7.779 21.879", "Si 9.427 3.334 21.879", "Si 3.926 7.782 21.868", "Si 7.070 3.336 21.867", "Si 6.287 1.113 21.878", "Si 3.144 5.558 21.877", "Si 0.000 -0.002 23.793", "Si 6.287 4.443 23.793", "Si 7.073 6.667 23.804", "Si 0.787 2.222 23.804", "Si 7.071 0.000 23.804", "Si 3.929 4.446 23.805", "Si 3.141 2.227 23.791", "Si 9.427 6.672 23.791", "Si 3.941 7.763 25.700", "Si 7.084 3.317 25.700", "Si 6.295 7.789 25.729", "Si 9.438 3.343 25.729", "Si 6.274 1.107 25.730", "Si 3.131 5.552 25.730", "Si 3.920 1.123 25.716", "Si 10.207 5.568 25.717", "Si 3.149 2.214 27.658", "Si 9.435 6.659 27.658", "Si 7.085 6.703 27.667", "Si 0.799 2.258 27.667", "Si 7.035 -0.001 27.667", "Si 3.892 4.444 27.667", "Ge -0.014 0.020 27.631", "Ge 6.273 4.465 27.631", "Si 3.937 1.100 29.586", "Si 10.224 5.545 29.586", "Si 6.313 7.774 29.617", "Si 9.456 3.328 29.617", "Ge 3.931 7.776 29.623", "Ge 7.075 3.331 29.623", "Si 6.283 1.084 29.617", "Si 3.139 5.530 29.617", "Si -0.003 0.005 31.581", "Si 6.283 4.451 31.580", "Si 7.046 6.670 31.565", "Si 0.760 2.225 31.566", "Si 7.080 0.026 31.566", "Si 3.936 4.472 31.566", "Ge 3.138 2.232 31.533", "Ge 9.424 6.676 31.532", "Si 3.937 7.769 33.492", "Si 7.080 3.324 33.492", "Si 6.283 7.753 33.515", "Si 9.427 3.308 33.515", "Si 6.313 1.106 33.515", "Si 3.169 5.551 33.515", "Ge 3.934 1.104 33.529", "Ge 10.220 5.550 33.529", "Si 3.139 2.230 35.480", "Si 9.425 6.675 35.481", "Si 7.078 6.693 35.465", "Si 0.792 2.247 35.465", "Si 7.047 0.003 35.465", "Si 3.904 4.448 35.465", "Ge -0.004 0.006 35.440", "Ge 6.283 4.451 35.440", "Si 3.936 1.102 37.393", "Si 10.223 5.547 37.392", "Si 6.312 7.774 37.415", "Si 9.456 3.329 37.414", "Ge 3.933 7.771 37.436", "Ge 7.078 3.326 37.435", "Si 6.283 1.085 37.415", "Si 3.140 5.530 37.415", "Si -0.006 0.008 39.385", "Si 6.281 4.453 39.384", "Si 7.047 6.672 39.365", "Si 0.760 2.227 39.365", "Si 7.077 0.024 39.365", "Si 3.934 4.470 39.365", "Ge 3.139 2.228 39.342", "Ge 9.425 6.673 39.341", "Si 3.935 7.770 41.296", "Si 7.079 3.325 41.295", "Si 6.282 7.753 41.316", "Si 9.426 3.308 41.316", "Si 6.312 1.106 41.315", "Si 3.169 5.552 41.315", "Ge 3.934 1.104 41.338", "Ge 10.220 5.550 41.338", "Si 3.136 2.231 43.287", "Si 9.423 6.676 43.287", "Si 7.076 6.692 43.266", "Si 0.789 2.247 43.266", "Si 7.046 0.004 43.266", "Si 3.903 4.450 43.265", "Ge -0.005 0.005 43.245", "Ge 6.281 4.450 43.244", "Si 3.934 1.103 45.199", "Si 10.221 5.549 45.199", "Si 6.313 7.775 45.215", "Si 9.456 3.330 45.215", "Ge 3.934 7.772 45.240", "Ge 7.077 3.327 45.240", "Si 6.281 1.086 45.216", "Si 3.138 5.531 45.215", "Si -0.008 0.010 47.188", "Si 6.279 4.455 47.188", "Si 7.047 6.672 47.166", "Si 0.760 2.227 47.166", "Si 7.076 0.025 47.165", "Si 3.932 4.470 47.165", "Ge 3.139 2.228 47.151", "Ge 9.426 6.673 47.151", "Si 3.932 7.773 49.100", "Si 7.076 3.328 49.100", "Si 6.279 7.753 49.114", "Si 9.423 3.308 49.114", "Si 6.313 1.108 49.114", "Si 3.170 5.553 49.114", "Ge 3.935 1.102 49.148", "Ge 10.222 5.549 49.149", "Si 3.134 2.234 51.095", "Si 9.420 6.680 51.095", "Si 7.074 6.695 51.063", "Si 0.788 2.250 51.063", "Si 7.045 0.005 51.064", "Si 3.902 4.451 51.064", "Ge -0.003 0.003 51.057", "Ge 6.283 4.449 51.057", "Si 3.921 1.121 53.023", "Si 10.208 5.566 53.023", "Si 6.323 7.781 53.014", "Si 9.467 3.336 53.014", "Ge 3.941 7.761 53.052", "Ge 7.085 3.316 53.051", "Si 6.271 1.078 53.013", "Si 3.128 5.523 53.013"], "doped": ["Si -0.001 0.022 0.695", "Si 6.286 4.468 0.695", "Si 7.095 6.678 0.666", "Si 0.809 2.233 0.666", "Si 7.075 -0.004 0.666", "Si 3.932 4.441 0.666", "Si 3.162 2.217 0.680", "Si 9.449 6.662 0.680", "Si 3.938 7.787 2.602", "Si 7.082 3.342 2.602", "Si 6.297 7.786 2.590", "Si 9.440 3.341 2.590", "Si 6.296 1.118 2.590", "Si 3.153 5.563 2.590", "Si 3.942 1.114 2.604", "Si 10.229 5.559 2.604", "Si 3.152 2.231 4.521", "Si 9.439 6.676 4.521", "Si 7.081 6.673 4.516", "Si 0.795 2.228 4.516", "Si 7.084 0.007 4.516", "Si 3.941 4.452 4.516", "Si 0.011 0.005 4.526", "Si 6.298 4.450 4.526", "Si 3.939 1.118 6.444", "Si 10.225 5.564 6.444", "Si 6.297 7.786 6.441", "Si 9.440 3.341 6.441", "Si 3.940 7.785 6.448", "Si 7.083 3.340 6.449", "Si 6.296 1.118 6.441", "Si 3.153 5.563 6.441", "Si 0.009 0.007 8.369", "Si 6.296 4.453 8.370", "Si 7.082 6.675 8.366", "Si 0.796 2.230 8.366", "Si 7.082 0.007 8.366", "Si 3.938 4.452 8.366", "Si 3.153 2.229 8.368", "Si 9.440 6.675 8.368", "Si 3.938 7.786 10.292", "Si 7.082 3.341 10.293", "Si 6.296 7.787 10.291", "Si 9.439 3.341 10.290", "Si 6.296 1.119 10.290", "Si 3.152 5.564 10.291", "Si 3.938 1.118 10.292", "Si 10.225 5.564 10.292", "Si 3.152 2.230 12.215", "Si 9.439 6.676 12.215", "Si 7.082 6.675 12.215", "Si 0.795 2.230 12.215", "Si 7.081 0.007 12.214", "Si 3.938 4.452 12.215", "Si 0.009 0.008 12.214", "Si 6.295 4.453 12.216", "Si 3.938 1.119 14.139", "Si 10.224 5.564 14.139", "Si 6.295 7.787 14.139", "Si 9.438 3.342 14.138", "Si 3.938 7.787 14.137", "Si 7.081 3.341 14.139", "Si 6.295 1.119 14.138", "Si 3.151 5.565 14.139", "Si 0.008 0.008 16.058", "Si 6.294 4.453 16.062", "Si 7.081 6.676 16.064", "Si 0.794 2.230 16.062", "Si 7.081 0.008 16.062", "Si 3.937 4.453 16.064", "Si 3.151 2.231 16.062", "Si 9.438 6.676 16.062", "Si 3.937 7.786 17.979", "Si 7.080 3.341 17.984", "Si 6.294 7.788 17.988", "Si 9.437 3.343 17.986", "Si 6.293 1.120 17.986", "Si 3.150 5.565 17.988", "Si 3.937 1.119 17.986", "Si 10.223 5.564 17.986", "Si 3.150 2.231 19.910", "Si 9.437 6.676 19.909", "Si 7.080 6.676 19.913", "Si 0.793 2.230 19.909", "Si 7.080 0.008 19.909", "Si 3.937 4.453 19.913", "Si 0.007 0.009 19.898", "Si 6.293 4.454 19.905", "Si 3.938 1.116 21.830", "Si 10.225 5.562 21.830", "Si 6.293 7.787 21.838", "Si 9.434 3.343 21.832", "Si 3.937 7.785 21.819", "Si 7.078 3.344 21.827", "Si 6.294 1.122 21.832", "Si 3.151 5.565 21.839", "Si 0.002 0.016 23.730", "Si 6.296 4.450 23.754", "Si 7.079 6.673 23.763", "Si 0.798 2.231 23.754", "Si 7.078 0.004 23.754", "Si 3.939 4.454 23.763", "Si 3.150 2.232 23.747", "Si 9.437 6.677 23.747", "Si 3.992 7.708 25.540", "Si 7.091 3.326 25.661", "Si 6.325 7.794 25.698", "Si 9.439 3.345 25.671", "Si 6.290 1.119 25.671", "Si 3.134 5.538 25.698", "Si 3.937 1.126 25.671", "Si 10.216 5.566 25.671", "Si 3.181 2.196 27.624", "Si 9.459 6.635 27.624", "Si 7.109 6.707 27.633", "Si 0.852 2.380 27.628", "Si 6.920 0.001 27.626", "Si 3.897 4.436 27.633", "Se -0.003 0.024 27.581", "Ge 6.285 4.466 27.597", "Si 3.962 1.100 29.558", "Si 10.232 5.535 29.559", "Si 6.370 7.772 29.590", "Si 9.461 3.319 29.605", "Ge 4.016 7.673 29.783", "Ge 7.084 3.337 29.598", "Si 6.307 1.089 29.603", "Si 3.140 5.487 29.591", "Si -0.002 0.021 31.598", "Si 6.295 4.451 31.559", "Si 7.062 6.667 31.548", "Si 0.776 2.227 31.551", "Si 7.088 0.023 31.550", "Si 3.951 4.466 31.549", "Ge 3.155 2.222 31.514", "Ge 9.443 6.669 31.515", "Si 3.952 7.766 33.486", "Si 7.094 3.323 33.470", "Si 6.298 7.751 33.495", "Si 9.439 3.308 33.498", "Si 6.327 1.106 33.498", "Si 3.186 5.549 33.495", "Ge 3.949 1.100 33.515", "Ge 10.239 5.547 33.516", "Si 3.152 2.230 35.462", "Si 9.439 6.676 35.462", "Si 7.092 6.691 35.444", "Si 0.806 2.247 35.446", "Si 7.061 0.003 35.446", "Si 3.919 4.448 35.445", "Ge 0.010 0.006 35.433", "Ge 6.297 4.450 35.420", "Si 3.950 1.102 37.372", "Si 10.237 5.547 37.373", "Si 6.328 7.774 37.394", "Si 9.471 3.329 37.395", "Ge 3.950 7.770 37.425", "Ge 7.093 3.325 37.416", "Si 6.297 1.085 37.394", "Si 3.154 5.530 37.394", "Si 0.008 0.009 39.370", "Si 6.295 4.453 39.363", "Si 7.062 6.672 39.344", "Si 0.775 2.227 39.345", "Si 7.092 0.026 39.345", "Si 3.949 4.470 39.344", "Ge 3.153 2.229 39.322", "Ge 9.440 6.675 39.322", "Si 3.949 7.771 41.278", "Si 7.092 3.326 41.274", "Si 6.296 7.754 41.293", "Si 9.439 3.309 41.294", "Si 6.327 1.108 41.294", "Si 3.184 5.553 41.293", "Ge 3.949 1.104 41.317", "Ge 10.236 5.549 41.317", "Si 3.151 2.232 43.265", "Si 9.438 6.678 43.265", "Si 7.091 6.695 43.243", "Si 0.804 2.249 43.243", "Si 7.061 0.005 43.243", "Si 3.917 4.450 43.243", "Ge 0.009 0.008 43.225", "Ge 6.296 4.453 43.222", "Si 3.948 1.105 45.176", "Si 10.234 5.551 45.176", "Si 6.326 7.777 45.192", "Si 9.469 3.332 45.192", "Ge 3.948 7.773 45.218", "Ge 7.091 3.328 45.217", "Si 6.294 1.087 45.192", "Si 3.151 5.532 45.192", "Si 0.006 0.012 47.164", "Si 6.293 4.457 47.163", "Si 7.060 6.675 47.141", "Si 0.773 2.229 47.142", "Si 7.090 0.028 47.141", "Si 3.946 4.473 47.141", "Ge 3.152 2.232 47.127", "Ge 9.438 6.677 47.127", "Si 3.945 7.777 49.076", "Si 7.089 3.332 49.075", "Si 6.292 7.756 49.089", "Si 9.436 3.311 49.089", "Si 6.327 1.112 49.089", "Si 3.183 5.557 49.089", "Ge 3.948 1.105 49.123", "Ge 10.235 5.550 49.123", "Si 3.148 2.237 51.069", "Si 9.434 6.683 51.069", "Si 7.089 6.699 51.038", "Si 0.802 2.253 51.038", "Si 7.058 0.009 51.038", "Si 3.915 4.454 51.038", "Ge 0.009 0.008 51.032", "Ge 6.296 4.453 51.031", "Si 3.934 1.125 52.997", "Si 10.221 5.570 52.997", "Si 6.336 7.785 52.986", "Si 9.479 3.340 52.986", "Ge 3.955 7.764 53.024", "Ge 7.098 3.319 53.024", "Si 6.284 1.081 52.986", "Si 3.141 5.526 52.986"]}, "run_times": ["r²SCAN relaxation in our DFT code, 29 runs (224 atoms): 134 to 573 s each on 16 vCPUs (AMD EPYC, Intel Xeon).", "search of the dopant's sites with the learned potential PET-MAD (224 atoms): 507 s on 16 vCPUs (Intel Xeon).", "r²SCAN single point in our DFT code, 12 runs (2 to 224 atoms): 4 to 187 s each on 16 vCPUs (AMD EPYC).", "run in our DFT code that needed a larger machine, 8 runs (224 atoms): 343 to 510 s each on 16 vCPUs (AMD EPYC).", "r²SCAN single point in our DFT code, 21 runs (224 to 448 atoms): 212 to 694 s each on 32 vCPUs (AMD EPYC).", "HSE06 single point in our DFT code, 5 runs (224 atoms): 233 to 514 s each on 60 vCPUs (AMD EPYC, Intel Xeon).", "HSE06 single point in our DFT code, 2 runs (2 to 8 atoms): 7 to 12 s each on 16 vCPUs (AMD EPYC).", "HSE06 single point in our DFT code, 5 runs (224 atoms): 109 to 201 s each on 32 vCPUs (AMD EPYC).", "r²SCAN relaxation in our DFT code, 4 runs (448 atoms): 118 to 415 s each on 32 vCPUs (AMD EPYC).", "r²SCAN band edges of a bulk crystal in our DFT code, 4 runs (2 to 8 atoms): 4 to 16 s each on 16 vCPUs (AMD EPYC).", "HSE06 band edges of a bulk crystal in our DFT code, 2 runs (2 to 8 atoms): 6 to 18 s each on 16 vCPUs (AMD EPYC)."]}